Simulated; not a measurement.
{"formula": "CuGaS2", "space_group": "I-42d", "property": "the gap in a hybrid made for molecules, with unscreened exchange at long range", "method": {"name": "a long-range corrected hybrid, starting from the crystal as relaxed in r²SCAN", "program": "dft", "settings": {"hybrid": "LC-wPBE"}, "run_in": "LC-ωPBE", "as_run": ["The DFT code calculated the crystal as relaxed in r²SCAN, with no atom moved, in LC-ωPBE, which has no exact exchange at short range and 100% at long range, on PBE."], "in_general": "CAM-B3LYP (Yanai et al., 2004) and LC-ωPBE (Vydrov and Scuseria, 2006) lack a crystal's screening. Spin–orbit coupling and zero-point motion are left out. Allowing for those, in our tests CAM-B3LYP's gaps were 1 to 3 eV too wide in semiconductors and main-group oxides, and LC-ωPBE's 4 to 5, reaching 5 and 7 with partly filled d shells. CAM-B3LYP was within about 1 eV in alkali halides and alkaline-earth fluorides. The DFT code gives the levels and the moments. Our own scripts find the band edges, taking levels between the k-mesh's points from a like hybrid of shorter range."}, "notes": ["The DFT code calculated the crystal as relaxed in r²SCAN, with no atom moved, in LC-ωPBE, which has no exact exchange at short range and 100% at long range, on PBE."], "structure": {"cell": {"a": 5.319, "c": 10.513}, "sites": [["Cu", "4a", 0, 0, 0], ["Ga", "4b", 0, 0, 0.5], ["S", "8d", 0.2501, 0.25, 0.125]], "relaxed_in": "r²SCAN", "starting_structure": "a measured one from the Crystallography Open Database"}, "values": {"band_gap_by_LC-ωPBE_in_eV": 7.01}, "notes_on_the_results": {"notes": ["Band gap (LC-ωPBE): 7.01 eV, direct, at Γ. r²SCAN's own gap is 1.25 eV, and direct."]}, "run_times": {"this_calculation": ["LC-ωPBE single point (8 atoms, 5×5×5 k-mesh): 41 s on 16 vCPUs (AMD EPYC).", "The DFT code, double-range-separated hybrid single point with band energies (8 atoms, 5×5×5 k-mesh, bands at 2 k-points): 87 s on 16 vCPUs (Intel Xeon).", "Together these used 34 vCPU-minutes."]}}